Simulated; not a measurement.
{"material": "amorphous N₅₅Si₄₅ at 2.443 g/cm³", "nominal_atomic_percent": {"N": 55.0, "Si": 45.0}, "how_its_cells_were_made": "Learned potentials (NEPs) cooled 6 melts of about 100 atoms (starting temperature 4200 to 5000 K) at 7.4 to 34 K/ps, at the stated density. Of several coolings of each, the amorphous one of lowest energy was annealed by the learned potential PET-MAD. The amorphous ones were 5 from NEP89 and 1 from the NEP fitted to PBEsol. VASP, in r²SCAN+rVV10 without spin, then relaxed each glass's atoms at 0 K. Springs hindered gas molecules from forming while it was hot. The density is an input. So fast a quench leaves far more dangling bonds than a real film has, and the composition may really crystallise or unmix.", "cell": "Number 4 of 6. One cell's values scatter about the glass's.", "atoms_in_the_cell": {"N": 56, "Si": 46}, "structure": {"method": "A learned potential's quench, last relaxed in r²SCAN+rVV10 by our DFT code.", "cubic_cell_side_angstrom": 11.217, "positions_angstrom": {"N": [[2.36, 7.51, 8.02], [9.58, 2.0, 10.13], [8.31, 0.44, 0.87], [4.19, 10.67, 10.62], [11.18, 2.93, 5.62], [2.75, 8.75, 1.38], [9.75, 2.85, 1.55], [9.96, 3.9, 7.95], [7.0, 9.91, 10.01], [2.91, 2.6, 5.42], [8.26, 2.31, 6.28], [1.27, 8.36, 5.5], [9.58, 5.33, 5.63], [0.63, 7.26, 3.03], [8.22, 6.0, 8.23], [2.61, 0.34, 1.71], [9.74, 7.57, 10.14], [8.73, 9.15, 7.94], [1.37, 5.33, 5.24], [6.11, 10.95, 2.57], [8.04, 7.71, 5.69], [10.52, 7.25, 7.33], [3.36, 5.06, 7.16], [5.49, 8.65, 0.76], [4.17, 5.01, 4.62], [0.81, 10.08, 3.14], [4.68, 0.08, 5.12], [5.91, 2.87, 4.69], [4.93, 7.52, 6.75], [6.34, 9.85, 6.96], [10.81, 4.67, 3.28], [7.84, 0.57, 8.39], [0.06, 8.92, 0.75], [5.54, 5.58, 8.83], [6.88, 5.86, 4.07], [9.83, 10.41, 10.05], [4.62, 6.97, 2.67], [11.12, 0.5, 0.92], [6.15, 4.9, 6.55], [1.75, 10.46, 10.37], [0.97, 0.17, 5.64], [8.2, 1.4, 3.56], [5.92, 8.72, 4.34], [10.23, 9.78, 5.69], [7.4, 3.29, 8.69], [5.5, 1.43, 7.04], [4.89, 8.22, 9.38], [9.08, 4.82, 10.56], [10.41, 1.02, 7.64], [3.73, 10.22, 7.87], [2.83, 1.54, 9.04], [0.25, 9.53, 8.03], [7.04, 6.81, 10.8], [8.44, 8.82, 0.96], [0.75, 1.87, 3.31], [4.14, 6.38, 0.02]], "Si": [[7.5, 2.14, 4.8], [7.4, 10.12, 8.31], [8.53, 6.26, 9.97], [3.04, 11.12, 9.35], [4.98, 10.95, 6.87], [4.88, 5.84, 7.26], [11.06, 10.84, 6.89], [0.92, 8.09, 7.25], [6.92, 4.84, 8.12], [9.44, 0.72, 9.04], [10.07, 8.83, 8.97], [7.11, 1.94, 7.66], [1.23, 1.8, 5.03], [9.06, 3.57, 9.51], [10.87, 3.08, 2.65], [9.74, 1.53, 0.6], [9.92, 7.89, 0.64], [5.88, 4.64, 4.9], [0.54, 9.86, 4.79], [7.01, 7.84, 0.98], [6.26, 7.3, 3.18], [2.51, 3.09, 9.38], [7.49, 0.56, 2.34], [5.43, 6.7, 10.09], [3.62, 6.36, 3.82], [1.07, 0.47, 2.26], [3.9, 8.42, 7.99], [2.28, 5.64, 8.49], [5.51, 10.35, 3.94], [9.36, 8.49, 6.49], [9.99, 2.56, 6.84], [8.28, 10.21, 11.15], [2.79, 5.33, 10.75], [8.53, 6.36, 4.63], [10.32, 6.37, 2.71], [6.34, 8.35, 6.02], [1.13, 8.71, 2.09], [11.03, 4.57, 4.99], [4.09, 7.69, 1.17], [2.86, 4.4, 5.68], [0.2, 10.43, 11.06], [1.53, 6.97, 4.51], [9.67, 5.58, 7.39], [5.38, 9.48, 10.46], [4.64, 1.87, 5.48], [2.92, 10.42, 0.57]]}}, "density": {"method": "It's an input.", "g_per_cm3": 2.44}, "pressure": {"method": "The static pressure at that density, in r²SCAN+rVV10 by our DFT code.", "known_error": "It was within 1.5 GPa of VASP's in 19 films. It depends on the quench, and isn't a prediction of a deposited film's stress.", "gpa": -6.9}, "thermal_conductivity": {"method": "Calculated by the harmonic theory of Allen and Feldman, in r²SCAN+rVV10 without spin, by our plane-wave PAW DFT code. That relaxed the cell's atoms again at its volume, to 0.003 eV/Å, and found its force constants by perturbation theory, at 500 eV and the k-point (¼, ¼, ¼). They were interpolated to 4×4×4 wavevectors, with the long-ranged forces of the Born charges. A mode's diffusivity sums its couplings to the others by the heat flux, and we gave that sum's delta function a Gaussian's standard deviation of 1.7 meV, which is four spacings of the lower half of the modes. The modes have Bose–Einstein statistics, and the structure is frozen at every temperature. Anharmonicity, the long free paths of sound waves, any electrons' heat and a film's interfaces are left out.", "known_error": "It failed its check, and can read far too low. For 17 films of silicon nitride, silicon and carbon at room temperature, it gave a median 0.7 of the measured value, and 0.4 to 1.0 for eight in ten. It told them apart no better than one constant does. Hydrogenated silicon came out at a third of the measured value, and a bulk diamond-like carbon at under a tenth. Three carbon films read 0.8 to 1.5 at room temperature, and 0.4 to 0.9 at 100 K.", "cautions": ["Some of these results are doubtful; see the notes after them."], "at_300_k_w_per_m_k": 1.01, "along_x_y_and_z_at_300_k_w_per_m_k": [0.878, 1.13, 1.02], "by_temperature_w_per_m_k": {"100 K": 0.387, "150 K": 0.612, "200 K": 0.784, "250 K": 0.913, "300 K": 1.01, "400 K": 1.14, "500 K": 1.22, "600 K": 1.27}, "notes_on_the_results": {"cautions": ["In this cell, halving or doubling the Gaussian changes the value at 100 K by 11%."]}}, "dielectric_response": {"method": "Perturbation theory in r²SCAN+rVV10 by our DFT code, on a shifted 2×2×2 mesh, with the ions' part from the harmonic modes at Γ. One soft mode can dominate that part in a cell.", "known_error": "These weren't checked against measurements, and defect levels in a quenched cell's gap can inflate them. In 16 cells the electronic constant was a median 7% above that of a method in VASP, and the static one 11%.", "electronic_dielectric_constant": 4.3, "static_dielectric_constant": 8.29, "mean_born_charges_e": {"N": -2.46, "Si": 3.0}}, "notes_on_the_results": {"remarks": ["The cells that count have small voids, as 4% of their volume lies over 2.5 Å from any atom."]}, "run_times": ["r²SCAN+rVV10 relaxation, perturbation theory with a field and Allen–Feldman sums in our DFT code (102 atoms): 686 s on 16 vCPUs (AMD EPYC)."]}